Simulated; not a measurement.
{"formula": "Nb6RhPd", "space_group": "I4/mmm", "property": "electric field gradients and quadrupole couplings", "method": {"name": "r²SCAN", "program": "our DFT code", "known_error": "In our tests on 74 crystals, 83 quadrupole couplings of various elements lay typically 10% from the measured ones, and within 25% four times in five, though small ones can be far off."}, "notes": ["The gradients are for atoms at rest. Vzz is the tensor's principal value of largest size. A coupling is the size of eQVzz/h, for the isotope's tabulated quadrupole moment Q (Stone, IAEA, INDC(NDS)-0833, 2021). A site's number counts its element's sites in the structure's order.", "The gradient at Pd is what is left of large parts that cancel. In our repeats of gradients over 0.3 × 10²¹ V/m² that passed our other checks, our DFT code's and VASP's sizes differed by over a quarter at 3 of 36 sites of Pd and 12 of 55 of Pt."], "caution": "Some of these results are doubtful; see the notes after them.", "values": {"sites": {"Nb1": {"Vzz_1e21_V_per_m2": 7.31, "asymmetry": 0.0, "Vzz_axis": "along c", "isotope": "93Nb", "quadrupole_coupling_size_MHz": 56.5, "highest_NQR_line_MHz": 9.42}, "Nb2": {"Vzz_1e21_V_per_m2": 2.11, "asymmetry": 0.09, "Vzz_axis": "along c", "isotope": "93Nb", "quadrupole_coupling_size_MHz": 16.3, "highest_NQR_line_MHz": 2.71}, "Rh": {"Vzz_1e21_V_per_m2": -7.67, "asymmetry": 0.0}, "Pd": {"Vzz_1e21_V_per_m2": -8.36, "asymmetry": 0.0, "isotope": "105Pd", "quadrupole_coupling_size_MHz": 133, "highest_NQR_line_MHz": 40.0}}}, "structure": {"cell": {"a": 4.644, "c": 12.693}, "sites": [["Nb", "4e", 0, 0, 0.25], ["Nb", "8g", 0, 0.5, 0.1259], ["Rh", "2a", 0, 0, 0], ["Pd", "2b", 0, 0, 0.5]], "relaxed_in": "r²SCAN", "starting_structure": "a calculated one from the Alexandria database"}, "ground_state": {"method": "r²SCAN", "program": "our DFT code", "energy_above_hull_meV_per_atom": 83, "magnetic_order": "none"}, "notes_on_the_results": {"notes": ["By Löwdin's projections, Nb1's d orbitals hold 4.41 electrons, and dxy + dx²−y² − (dxz + dyz)/2 − dz² is 0.00, with z along the axis of Vzz; Nb2's d orbitals hold 4.22 electrons, and dxy + dx²−y² − (dxz + dyz)/2 − dz² is +0.03, with z along the axis of Vzz. These counts move charge from anions to cations, so they compare only between sites with like neighbours, and to about 0.03 electron. A positive imbalance makes Vzz more positive, but uneven p orbitals, which aren't counted, often outweigh it.", "At Rh and Pd, a coarser mesh of k-points may change the gradient by up to a quarter, or by 0.04 × 10²¹ V/m² where it is small.", "The remaining notes are on the crystal's structure and ground state.", "Another structure of this formula, one from the Materials Project in space group Pm-3, lies 69 meV per atom below the crystal."]}, "run_times": {"this_property": ["Our DFT code, r²SCAN single point with electric field gradients (8 atoms, 3,087 k-points): 14 s on 16 vCPUs (Intel Xeon).", "Our DFT code, r²SCAN single point with electric field gradients (8 atoms, 1,600 k-points): 58 s on 4 vCPUs (Intel Xeon).", "Our DFT code, r²SCAN single point (8 atoms, 800 k-points): 40 s on 4 vCPUs (Intel Xeon).", "Together these used 10 vCPU-minutes."]}}